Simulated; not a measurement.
{"formula": "Co5Ga4Al", "space_group": "P4/mmm", "property": "phonon-limited electrical resistivity", "method": {"name": "An attempt at harmonic phonons and their coupling to the electrons by linear response in r²SCAN, without spin–orbit coupling, and then at the Boltzmann equation, whose result our own script scales to the converged plasma energy", "program": "dft", "known_error": "In our tests it gave 0.35 to 1.6 times the measured resistivities of 37 compounds, and typically 0.85 times."}, "notes": ["Ga and Al are ordered here on sites with like surroundings, over which a real sample may mix them at random. The resistivity is the ordered model's. Scattering by disorder is left out, and can far outweigh the phonons', so the disordered alloy's may be many times higher.", "The remaining notes are on the crystal's structure and ground state.", "r²SCAN can give a metal moments that are too large, or that the real one lacks, and can choose the wrong order."], "caution": "Some of these results are doubtful; see the notes after them.", "structure": {"cell": {"a": 2.877, "c": 13.994}, "sites": [["Co", "1a", 0, 0, 0], ["Co", "2g", 0, 0, 0.2005], ["Co", "2g", 0, 0, 0.4001], ["Ga", "2h", 0.5, 0.5, 0.1003], ["Ga", "2h", 0.5, 0.5, 0.3012], ["Al", "1d", 0.5, 0.5, 0.5]], "relaxed_in": "r²SCAN", "starting_structure": "a calculated one from the Alexandria database"}, "values": {"resistivity_300K_microohm_cm": null}, "ground_state": {"method": "r²SCAN", "program": "dft", "energy_above_hull_meV_per_atom": 0, "magnetic_order": "antiferromagnetic"}, "notes_on_the_results": {"notes": ["No value is given. The ground state has moments, which a run in PBEsol didn't keep, and this calculation is of the crystal without them.", "The run's numbers follow all the same. They may be far off.", "The DFT code relaxed the crystal again in r²SCAN, where its volume is 1.1% smaller and its cell's proportions change by 3%. Linear response gave its harmonic phonons and their coupling to the electrons, on a mesh that stands for a supercell 11 Å wide. The electrons' smearing of 0.4 eV, with which the phonons were calculated, can hide a weak charge-density wave. For the sums over the Fermi surface, the phonons and their coupling were interpolated onto a much denser mesh.", "By the Boltzmann equation, phonons give a perfect crystal 6.30 μΩ cm at 300 K, as the inverse of its mean conductivity. It is 6.02 in the plane of a and b, and 6.97 along c.", "Carriers, in r²SCAN: a plasma energy of 3.90 eV, 0.39 states per eV per atom at the Fermi level, and a root mean square speed of 0.41 × 10⁶ m/s. The plasma energy is a root mean square over directions. It is 4.00 in the plane of a and b, and 3.68 along c.", "Scattering: λ = 0.10, and λ_tr = 0.09 with each collision counted by how much it turns the current. Half of λ_tr comes from phonons under 23.8 meV. The lifetime, by Drude's formula, is 51.1 fs.", "In μΩ cm, the resistivity is 1207 λ_tr over the square of the plasma energy in eV, times 0.93 for how fully 300 K excites the phonons, and times 0.98 for the rest: the current favours the states that scatter least, and the bands change within kT of the Fermi level. With only the temperature and the phonons' excitation changed, as in Ziman's formula, it rises by 0.384% per K at 300 K, and falls to 0.69 μΩ cm at 77 K, where that formula errs high. Half of the resistivity at 77 K comes from phonons under 21.5 meV.", "The mean free path, weighted by the current, is 39.8 nm. A square wire 8 nm wide along a, the best of three directions at right angles, would have 36.4 μΩ cm, if its walls scatter every electron diffusely. Wires in other directions may differ: in our two tests on cubic metals, they gave up to 7% more in NiAl, and about twice as much in ReO₃.", "By Drude's formula, the resistivity is scaled from the plasma energy on the Fermi surface's mesh to the converged one. The mean free path isn't scaled, and its change with the mesh isn't given. With an eighth of the points on the mesh for the Fermi surface, the resistivity comes out 2% lower, and changes by up to 2% along single directions, and the wire's differs by under 1%. The full mesh's density of states is within 3% of the converged one. The phonons' own mesh wasn't refined. At q = (0, 0, 0.5), q = (0.5, 0, 0.5) and q = (0.5, 0.5, 0.5) in the reciprocal axes of the cell that is given, where a distortion would double the primitive cell, the phonons are merely interpolated, so an instability there could be missed."]}, "run_times": {"this_property": ["r²SCAN single point, 2 runs (10 atoms): 4 s (72 k-points) and 15 s (864 k-points) on 4 vCPUs (Intel Xeon).", "r²SCAN relaxation (10 atoms, 324 k-points, 6 steps): 12 s on 4 vCPUs (Intel Xeon).", "r²SCAN DFPT electron–phonon coupling with its ground state, Boltzmann resistivity and Eliashberg equations (10 atoms, 432 k-points, 16-point q-mesh, 8,192-point fine k- and q-mesh): 18 min on 60 vCPUs (AMD EPYC).", "Together these used 18 vCPU-hours."]}}